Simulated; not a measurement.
{"formula": "CdCl2", "space_group": "R-3m", "property": "relaxed structure and ground state", "method": {"name": "HSEsol", "program": "dft", "in_general": "The crystal is relaxed with density functional theory in a plane-wave PAW code, using HSEsol, a hybrid of PBEsol with a quarter of exact exchange at short range, with spin. DFT starts from a learned potential's guess (PET-MAD or PET-OMat) where that lies near the starting structure, and from the starting structure too where the guess goes far. A few collinear magnetic orders are tried wherever a moment survives, and the relaxation keeps the starting symmetry unless such an order lowers it. All this is at 0 K, for perfectly ordered crystals, without zero-point energy, spin–orbit coupling, a Hubbard U or long-range dispersion forces. Here r²SCAN relaxes each crystal first and searches its magnetic orders. HSEsol then relaxes it again on a coarser k-mesh, and its energy is corrected to the usual mesh by the change that r²SCAN shows between the two. In HSE06, where we tested it, that leaves an error of about 2 meV per atom in an insulator, and up to 20 in a metal. Where both functionals give a crystal no moments and a gap of over 0.15 eV, and r²SCAN shows that the coarser mesh displaces its structure, that is corrected in the same way.", "caveats": ["HSEsol keeps HSE06's screening length, which HSE06's authors chose partly by its agreement with 13 solids' measured band gaps, and this crystal may have been among them."]}, "structure": {"cell": {"a": 3.825, "c": 18.95}, "sites": [["Cd", "3a", 0, 0, 0], ["Cl", "6c", 0, 0, 0.259]], "relaxed_in": "HSEsol", "starting_structure": "a measured one from the Crystallography Open Database", "before_relaxation": {"space_group": "R-3m", "cell": {"a": 3.853, "c": 17.458}, "sites": [["Cd", "3a", 0, 0, 0], ["Cl", "6c", 0, 0, 0.25]]}}, "values": {"volume_Å3_per_atom": 26.68, "density_g_per_cm3": 3.8, "formation_energy_eV_per_atom": -1.251, "band_gap_eV": 5.07, "least_direct_gap_eV": 5.11, "magnetic_order": "none"}, "measured": ["Measured at an unlisted temperature: a = 3.853 Å and c = 17.458 Å (Zeitschrift für Kristallographie 74, 546, 1930; COD 1011332). Cells that old were often given in kX units, and so may be 0.2% too short. The relaxed volume is 7.0% larger. In the measured cell, the relaxed fractional coordinates put every atom within 0.16 Å of its measured place."], "notes_on_the_results": {"notes": ["Relaxed CdCl₂: space group R-3m, 3 atoms in the primitive cell, 26.68 Å³ per atom, 3.80 g/cm³", "Neighbours: Cd has 6 Cl at 2.62 Å [CdCl₆ octahedron, angles 86 to 94°]. Cl has 3 Cd at 2.62 Å. The shortest Cd–Cd distance is 3.83 Å.", "The strongest bonds, judged by their lengths, form layers, and the shortest contact between those is Cl–Cl at 4.14 Å.", "Formation energy: −1.251 eV per atom, from hcp Cd (space group P6_3/mmc) and Cl₂ molecules.", "Magnetism: no moments.", "r²SCAN had relaxed the crystal to 26.14 Å³ per atom.", "Band gap (HSEsol): 5.07 eV, indirect, from the zone-boundary point k = (0, 0, 1.5) to Γ. The least direct gap is 5.11 eV, at Γ. On this structure r²SCAN's gap is 4.46 eV, and its least direct gap is 4.50 eV. Here k is in the reciprocal axes of the conventional cell."]}, "run_times": {"this_calculation": ["r²SCAN single point, 3 runs (3 atoms): from 2 s (500 k-points) to 6 s (108 k-points, spin-polarised) on 4 vCPUs (AMD EPYC), summing to 11 s.", "r²SCAN relaxation, 2 runs (3 atoms): 7 s (500 k-points, 2 steps) and 13 s (108 k-points, 7 steps) on 4 vCPUs (AMD EPYC).", "HSEsol relaxation (3 atoms, 32 k-points, 9 steps): 51 s on 16 vCPUs (AMD EPYC).", "r²SCAN single point with band energies, 2 runs (3 atoms, 108 k-points): 2 s (bands at 99 k-points) and 2 s (bands at 23 k-points) on 4 vCPUs (AMD EPYC).", "HSEsol single point with band energies (3 atoms, 64 k-points, bands at 2 k-points): 5 s on 16 vCPUs (AMD EPYC).", "Together these used 17 vCPU-minutes."]}}